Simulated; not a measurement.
{"conductor": "Cu (fcc)", "space_group": "Fm-3m (225)", "shape": "a free-standing (100) film", "atoms_in_the_bare_cut's_repeat": "Cu4", "cover_on_the_upper_face": "O", "nominal_thickness_nm_at_r²SCAN's_lattice": 0.72, "series": ["The (100) films of Cu (fcc), with O on the upper face", "Covers on the 0.72 nm (100) film of Cu (fcc)"], "about": "The ballistic conductance counts the channels that are open along the current, with the atoms at rest. It's the most that this perfect periodic structure could pass, with ideal contacts, and isn't a resistivity: a real line conducts far less once it's longer than a mean free path, and roughness can scatter its surface's states most.", "method": "Plane-wave PAW DFT in VASP, in r²SCAN, PBEsol and RPBE, at 450 eV, with the datasets O and Cu, about 13 Å of vacuum and no dipole correction. The structure is r²SCAN's, and in PBEsol and RPBE it's scaled evenly to that method's own bulk volume, without being relaxed again. The self-consistent run, which gives the work function, has a Gaussian smearing of 0.06 eV, and k-points that span 96 Å or more. In its fixed potential we took the bands and their slopes at 651 k-points in r²SCAN, on a mesh that is 3 times as fine near the Fermi level. Our own script then continued each level linearly across its cell of that mesh, found the chemical potential at 300 K, and averaged the number of open channels over the electrons' energies. The bulk's values are calculated likewise, along the same direction. The nominal thickness is that of a layer that holds the conductor's atoms at the bulk's mean volume for an atom. The adsorption energy is over the bare film and half of a molecule of O2, at 0 K and with no zero-point energy, so a negative one binds. 1 fΩ m² is 10⁻¹⁵ Ω m², and one quantum is 77.5 µS.", "structure_found_by": "It's a flat cut through the crystal. It keeps r²SCAN's bulk lattice along its plane, in the shortest repeat. PBEsol relaxed all its atoms, both as cut and from a shaken start with no symmetry. The shaken one ended no lower, to within 4 meV, so r²SCAN then relaxed the other. Longer repeats and other packings weren't searched, so it needn't be the lowest form, and a real film might reconstruct or break up. One O atom in each 2 of those repeats was then set on the upper face at 6 places in turn, and the whole film was shaken and relaxed in PBEsol. Those ended up to 0.00 eV apart, and r²SCAN relaxed the lowest, in any symmetry that it nearly had and that cost it no energy. Other coverages, other orders and starts beneath the face weren't tried. The cover has one atom in every 2 repeats of the bare film, or 7.8 per nm². It's perfectly ordered, so it changes the bands but scatters nothing. Its atoms lie 3.6 Å apart, in rows that are 3.6 Å apart and run at 45° to [011] and 0° to [001]. r²SCAN's relaxation has 0.1 eV of smearing, and k-points that span 40 Å or more. With those it also tried a start with parallel moments and one with mixed signs. No moment of 0.1 μB stayed that lowers the cell by 3 meV, so the final runs start with no spin.", "tests": "Our sums gave free electrons' exact conductance within 1% in one, two and three dimensions, but they can miscount at a node or a small gap, usually upwards, unless the mesh there is very fine. Several metals' bulk conductances are within about 1% of those that a second code, our DFT code, gave by another method, and CoSi's and CuAl2's within 3%. A finer mesh moved most tested bulks' by at most about 1%. In seven films, of Cu, Ru, Mo, NiAl, MoP, CoSi and NbAs, a cutoff of 600 eV, 5 Å more vacuum, denser k-points or a finer mesh for the bands moved r²SCAN's conductance by at most 1.1%, its excess energy by 0.4% and its work function by 0.03 eV (0.7%). ", "lab_check": "The conductance hasn't been checked against measurements. The work functions missed our check, on 24 clean faces of ten elements, in films of 1.5 nm or more, against Derry, Kern and Worth's recommended values (as arXiv:1902.07811 quotes them). On average r²SCAN's were 0.28 eV (5.9%) off, PBEsol's 0.20 eV (4.2%) and RPBE's 0.41 eV (8.7%), mostly too low, where our mark was 5%. Their changes between faces were 38 to 43% off, against a mark of 35%, though about 89% had the right sign.", "results": {"r²SCAN": {"ballistic_conductance_along": {"[011]": {"in_quanta_of_2e2_over_h_per_nm_of_width": 7.91, "per_area_of_the_cross_section_per_fOhm_m2": 0.857, "the_bulk's_per_fOhm_m2": 1.17, "over_the_bulk's": 0.73, "over_the_bare_film's": 0.702, "quanta_with_the_chemical_potential_shifted_by_eV": {"-0.2": 6.55, "-0.1": 7.22, "+0.1": 8.31, "+0.2": 8.69}, "conductivity_over_the_bulk's_if_all_states_had_one_lifetime": 0.58}, "[001]": {"in_quanta_of_2e2_over_h_per_nm_of_width": 7.02, "per_area_of_the_cross_section_per_fOhm_m2": 0.76, "the_bulk's_per_fOhm_m2": 1.11, "over_the_bulk's": 0.687, "over_the_bare_film's": 0.678, "quanta_with_the_chemical_potential_shifted_by_eV": {"-0.2": 5.65, "-0.1": 6.31, "+0.1": 7.46, "+0.2": 7.85}, "conductivity_over_the_bulk's_if_all_states_had_one_lifetime": 0.58}}, "density_of_states_at_the_chemical_potential_per_eV_and_atom_of_the_conductor": 0.352, "the_bulk's_density_of_states": 0.282, "mean_of_the_two_faces'_work_functions_eV": 4.71, "adsorption_energy_eV_per_atom": -2.1}, "PBEsol": {"lengths_scaled_by": 0.9966, "ballistic_conductance_along": {"[011]": {"in_quanta_of_2e2_over_h_per_nm_of_width": 7.93, "per_area_of_the_cross_section_per_fOhm_m2": 0.863, "the_bulk's_per_fOhm_m2": 1.18, "over_the_bulk's": 0.729, "over_the_bare_film's": 0.703, "quanta_with_the_chemical_potential_shifted_by_eV": {"-0.2": 6.63, "-0.1": 7.22, "+0.1": 8.36, "+0.2": 8.74}, "conductivity_over_the_bulk's_if_all_states_had_one_lifetime": 0.579}, "[001]": {"in_quanta_of_2e2_over_h_per_nm_of_width": 7.08, "per_area_of_the_cross_section_per_fOhm_m2": 0.77, "the_bulk's_per_fOhm_m2": 1.12, "over_the_bulk's": 0.688, "over_the_bare_film's": 0.684, "quanta_with_the_chemical_potential_shifted_by_eV": {"-0.2": 5.74, "-0.1": 6.31, "+0.1": 7.54, "+0.2": 7.89}, "conductivity_over_the_bulk's_if_all_states_had_one_lifetime": 0.579}}, "density_of_states_at_the_chemical_potential_per_eV_and_atom_of_the_conductor": 0.37, "the_bulk's_density_of_states": 0.295, "mean_of_the_two_faces'_work_functions_eV": 4.78, "adsorption_energy_eV_per_atom": -2.03}, "RPBE": {"lengths_scaled_by": 1.0272, "ballistic_conductance_along": {"[011]": {"in_quanta_of_2e2_over_h_per_nm_of_width": 7.69, "per_area_of_the_cross_section_per_fOhm_m2": 0.811, "the_bulk's_per_fOhm_m2": 1.12, "over_the_bulk's": 0.726, "over_the_bare_film's": 0.72, "quanta_with_the_chemical_potential_shifted_by_eV": {"-0.2": 6.54, "-0.1": 6.91, "+0.1": 8.15, "+0.2": 8.55}, "conductivity_over_the_bulk's_if_all_states_had_one_lifetime": 0.571}, "[001]": {"in_quanta_of_2e2_over_h_per_nm_of_width": 6.8, "per_area_of_the_cross_section_per_fOhm_m2": 0.718, "the_bulk's_per_fOhm_m2": 1.05, "over_the_bulk's": 0.683, "over_the_bare_film's": 0.69, "quanta_with_the_chemical_potential_shifted_by_eV": {"-0.2": 5.63, "-0.1": 5.97, "+0.1": 7.36, "+0.2": 7.75}, "conductivity_over_the_bulk's_if_all_states_had_one_lifetime": 0.571}}, "density_of_states_at_the_chemical_potential_per_eV_and_atom_of_the_conductor": 0.412, "the_bulk's_density_of_states": 0.309, "mean_of_the_two_faces'_work_functions_eV": 4.57, "adsorption_energy_eV_per_atom": -1.54}}, "agreement_on_the_conductance_per_area": {"[011]": {"range_across_methods_as_percent_of_their_mean": 6, "it_is": "below the bulk's in every method"}, "[001]": {"range_across_methods_as_percent_of_their_mean": 7, "it_is": "below the bulk's in every method"}}, "inside_the_film": {"about": "In r²SCAN. The shares of the conductance along [011] weigh each state by its projections on the atoms' spheres, which favour d orbitals.", "layers": 4, "spacings_of_the_top_layers_in_the_bulk_and_here_A": [[1.788, 1.902], [1.788, 1.789], [1.788, 1.736]], "the_cover": {"atoms_per_nm2": 7.8, "height_over_the_conductor's_highest_atom_A": 0.69, "bonds_within_1.25_times_its_shortest_A": {"Cu": [1.92, 1.92, 1.92, 1.92]}, "percent_of_the_conductance": 5.9}, "percent_of_the_conductance_by_layer_from_the_top": [["Cu2", 19.2], ["Cu2", 22.8], ["Cu2", 27.0], ["Cu2", 25.2]]}, "structure_in_r²SCAN": {"repeat_A": [[2.5284, 2.5284, 0.0], [-2.5284, 2.5284, 0.0]], "currents'_directions": {"[011]": [1.0, 0.0, 0.0], "[001]": [0.707, 0.707, 0.0]}, "atoms_A": [["Cu", 1.231, 1.271, 7.555], ["Cu", -0.033, 0.007, 9.291], ["Cu", 1.231, 1.271, 11.058], ["Cu", -0.033, 0.007, 12.981], ["Cu", 1.231, 3.8, 7.554], ["Cu", -0.033, 2.535, 9.291], ["Cu", 1.231, 3.8, 11.101], ["Cu", -0.033, 2.535, 12.981], ["O", 1.231, 1.271, 13.667]]}, "run_times": ["r²SCAN relaxation of a bulk crystal, in VASP (1 atoms): 18 s on 16 vCPUs (AMD EPYC).", "r²SCAN bands of a bulk crystal, in VASP (1 atoms): 175 s on 16 vCPUs (AMD EPYC).", "PBEsol relaxation of a bulk crystal, in VASP, 2 runs (1 atoms): 5 to 10 s each on 16 vCPUs (AMD EPYC).", "PBEsol bands of a bulk crystal, in VASP (1 atoms): 83 s on 16 vCPUs (AMD EPYC).", "RPBE relaxation of a bulk crystal, in VASP, 2 runs (1 atoms): 6 to 14 s each on 16 vCPUs (AMD EPYC).", "RPBE bands of a bulk crystal, in VASP (1 atoms): 78 s on 16 vCPUs (AMD EPYC).", "PBEsol relaxation of a film, in VASP, 9 runs (4 to 9 atoms): 23 to 1,086 s each on 16 vCPUs (AMD EPYC, Intel Xeon).", "r²SCAN relaxation of a film, in VASP, 2 runs (4 to 9 atoms): 87 to 718 s each on 16 vCPUs (AMD EPYC, Intel Xeon).", "r²SCAN single point of a film, in VASP, 5 runs (4 to 9 atoms): 113 to 363 s each on 16 vCPUs (AMD EPYC).", "r²SCAN bands of a film, in VASP, 2 runs (4 to 9 atoms): 901 to 3,431 s each on 16 vCPUs (AMD EPYC, Intel Xeon).", "r²SCAN single point of a bulk crystal, in VASP (1 atoms): 98 s on 16 vCPUs (AMD EPYC).", "PBEsol bands of a film, in VASP, 2 runs (4 to 9 atoms): 323 to 1,585 s each on 16 vCPUs (AMD EPYC, Intel Xeon).", "PBEsol single point of a bulk crystal, in VASP (1 atoms): 50 s on 16 vCPUs (AMD EPYC).", "RPBE bands of a film, in VASP, 2 runs (4 to 9 atoms): 401 to 2,072 s each on 16 vCPUs (AMD EPYC).", "RPBE single point of a bulk crystal, in VASP (1 atoms): 128 s on 16 vCPUs (AMD EPYC).", "PBEsol relaxation of a film, in VASP, which ended unfinished (9 atoms): 2,046 s on 16 vCPUs (AMD EPYC).", "r²SCAN relaxation of a molecule, in VASP, 2 runs (2 atoms): 24 to 63 s each on 16 vCPUs (AMD EPYC).", "r²SCAN single point of a molecule, in VASP (2 atoms): 34 s on 16 vCPUs (AMD EPYC).", "PBEsol single point of a film, in VASP (4 atoms): 72 s on 16 vCPUs (AMD EPYC).", "PBEsol relaxation of a molecule, in VASP, 2 runs (2 atoms): 14 to 30 s each on 16 vCPUs (AMD EPYC).", "PBEsol single point of a molecule, in VASP (2 atoms): 14 s on 16 vCPUs (AMD EPYC).", "RPBE single point of a film, in VASP (4 atoms): 84 s on 16 vCPUs (AMD EPYC).", "RPBE relaxation of a molecule, in VASP, 2 runs (2 atoms): 17 to 28 s each on 16 vCPUs (AMD EPYC).", "RPBE single point of a molecule, in VASP (2 atoms): 13 s on 16 vCPUs (AMD EPYC)."]}